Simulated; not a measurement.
{"formula": "TiO2", "space_group": "P4_2/mnm", "property": "relaxed structure and ground state", "method": {"name": "vdW-DF-cx", "program": "VASP 6.6.1", "in_general": "The crystal is relaxed with density functional theory in VASP, a plane-wave PAW code, using vdW-DF-cx, a nonlocal van der Waals functional, with spin. DFT starts from a learned potential's guess (PET-MAD or PET-OMat) where that lies near the starting structure, and from the starting structure too where the guess goes far. A few collinear magnetic orders are tried wherever a moment survives, and the relaxation keeps the starting symmetry unless such an order lowers it. All this is at 0 K, for perfectly ordered crystals, without zero-point energy, spin–orbit coupling or a Hubbard U. VASP gives the energies, forces and stresses, and our own optimiser moves the atoms and the cell, with the stress corrected for the finite cutoff."}, "structure": {"cell": {"a": 4.598, "c": 2.948}, "sites": [["Ti", "2a", 0, 0, 0], ["O", "4f", 0.3042, 0.3042, 0]], "relaxed_in": "vdW-DF-cx", "starting_structure": "a measured one from the Crystallography Open Database", "before_relaxation": {"space_group": "P4_2/mnm", "cell": {"a": 4.592, "c": 2.957}, "sites": [["Ti", "2a", 0, 0, 0], ["O", "4f", 0.305, 0.305, 0]]}}, "values": {"volume_Å3_per_atom": 10.39, "density_g_per_cm3": 4.26, "formation_energy_eV_per_atom": -3.168, "band_gap_eV": 1.86, "least_direct_gap_eV": 1.86, "magnetic_order": "none"}, "measured": ["Measured at 300 K: a = 4.592 Å and c = 2.957 Å (Swope et al., American Mineralogist 80, 448, 1995; COD 9001681). The relaxed volume is the same. In the measured cell, the relaxed fractional coordinates put every atom within 0.01 Å of its measured place."], "notes_on_the_results": {"notes": ["Relaxed TiO₂: space group P4_2/mnm, 6 atoms in the primitive cell, 10.39 Å³ per atom, 4.26 g/cm³", "Neighbours: Ti has 6 O (4 at 1.95 and 2 at 1.98 Å) [TiO₆ octahedron, angles 82 to 98°]. O has 3 Ti (2 at 1.95 and 1 at 1.98 Å). The shortest Ti–Ti distance is 2.95 Å.", "Formation energy: −3.168 eV per atom, from ω-Ti (space group P6/mmm; vdW-DF-cx puts this form 14 meV per atom lower than hcp Ti) and O₂ molecules.", "Magnetism: no moments survive from a start with parallel spins.", "Band gap (vdW-DF-cx): 1.86 eV, direct, at Γ."]}, "run_times": {"this_calculation": ["VASP, vdW-DF-cx single point, 2 runs (6 atoms): 40 s (72 k-points, spin-polarised, light settings) and 50 s (300 k-points) on 16 vCPUs (AMD EPYC).", "The learned potential PET-OMat, finite-difference Hessian to precondition DFT's relaxation (6 atoms): 9 s on 4 vCPUs (AMD EPYC).", "VASP, vdW-DF-cx relaxation (6 atoms, 72 k-points, 3 steps): 44 s on 16 vCPUs (Intel Xeon).", "VASP, vdW-DF-cx single point with band energies (6 atoms, 144 k-points, bands at 119 k-points): 38 s on 16 vCPUs (AMD EPYC).", "Together these used 46 vCPU-minutes."]}}